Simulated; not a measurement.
{"formula": "SrFe3(CO3)4", "space_group": "R3", "property": "altermagnetism and spin splitting", "method": {"name": "r²SCAN+U (U = 2.5 eV on Fe)", "program": "dft", "known_error": "Its classing of a given order agreed with a second analysis for all 137 antiferromagnets in our tests, so it is as sure as the calculated order and structure."}, "notes": ["These values belong to the calculated collinear order, which may well not be the real one, and another order would have others.", "The remaining notes are on the crystal's structure and ground state.", "In our tests on oxides, the gap in r²SCAN with a U missed measured ones by 0.5 eV on average, and was about as often too wide as too narrow.", "r²SCAN+U can choose the wrong magnetic order, or give one to a crystal that really has none.", "With a U, an order of the d orbitals can distort a crystal far more than it really does."], "caution": "The crystal's structure or ground state is in some doubt; see the notes after the results.", "values": {"is_altermagnet": false, "largest_spin_moment_within_a_sphere_μB": 3.46}, "structure": {"cell": {"a": 9.673, "c": 8.084}, "sites": [["Sr", "3a", 0, 0, 0], ["Fe", "9b", 0.008, 0.5469, 0.0236], ["C", "3a", 0, 0, 0.527], ["C", "9b", 0.1232, 0.3361, 0.8605], ["O", "9b", 0.0017, 0.1934, 0.206], ["O", "9b", 0.016, 0.5959, 0.5452], ["O", "9b", 0.1219, 0.4435, 0.5], ["O", "9b", 0.134, 0.1323, 0.5274]], "relaxed_in": "r²SCAN+U (U = 2.5 eV on Fe)", "starting_structure": "a calculated one from the Alexandria database"}, "ground_state": {"method": "r²SCAN+U", "program": "dft", "energy_above_hull_meV_per_atom": 27, "magnetic_order": "antiferromagnetic"}, "notes_on_the_results": {"notes": ["In the calculated order, spins are parallel out to 3.40 Å, and opposed in 2/3 of the Fe–Fe pairs at 4.43 Å and in 2/3 at 4.77 Å. The real crystal's pattern can be another.", "It isn't an altermagnet, since a translation takes one spin's atoms to the other's, which makes the two spins' bands the same at every k-point. None of the orders that were searched is one.", "The remaining notes are on the crystal's structure and ground state.", "The crystal's relaxation began in space group R32 with 20 atoms in the primitive cell, and didn't keep that symmetry."]}}